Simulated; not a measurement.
{"series": "A molecule breaks one of a surface atom's bonds (the etchant: H₂O; the proton's relay: none; the surface: α-cristobalite SiO₂(101) with 4.9 NH₂ per nm²; the site: 1; the bond: to *O (a back bond); the atom's bonds to the solid: 3)", "what_changes": "the atom's end groups", "about": "These values are gathered from the members' own records, and the series may have further members that aren't given here. A pair of members is compared in the methods that have both. The methods disagree on it if two put it in opposite orders, each by more than any stated margin, and it's otherwise too close to tell if one is within that margin. Signs are counted likewise. A percentage is null where the mean size is within the margin. Agreement between methods doesn't show that they're right.", "quantities": [{"quantity": "the barrier from the lowest earlier minimum on the surface to the saddle, in eV", "methods_and_checks": ["Plane-wave PAW DFT on slabs in VASP 6.6.1, with no zero-point terms. A learned potential proposed the structures, r²SCAN+rVV10 converged them, and any other method is a single point on those. Where 17 saddles from the same search were set against experiments, mostly for small molecules on silicon and metals, r²SCAN+rVV10's energy from the gas was off by 0.38 eV on average (70% of their mean size), and too low in 16. Against seven measured activation energies of eliminations from silanes, halodisilanes and germanes in the gas, r²SCAN+rVV10 with zero-point terms was off by 0.18 eV on average (8%), and missed our mark on the changes between like reactions (0.28 eV off, or about 100% of their mean size). On those molecules ωB97M-V (7%) and CCSD(T) (5%) met our marks. The highest step of one atom's removal didn't predict the measured activation energies of eight whole etches of Si and SiO₂, and missed our mark. Three of those, all by halogens or their atoms, had a stage for which no path to a stable product was found, and the other five were off by 0.8 eV on average (about 80%). These checks, and any counts of repeated searches, are from calculations in our DFT code, another code. The quickest 26 of 28 steps that were searched afresh in both codes had the same sort of outcome, though in one a search found only a part of the path. Their r²SCAN+rVV10 barriers and other energies differed by a mean 0.018 eV (under 2%), and by at most 0.05 eV but for two reaction energies (0.13 and 0.28 eV), whose searches probably found different products. The other 2 weren't compared. RPBE has no dispersion term, so can put a state that dispersion binds, as it does a large adsorbed molecule, far too high. The methods' agreement is therefore also counted without it. A value “on a cluster” is a hybrid's on the slab, corrected to the named method on a cluster that is cut from it, and so isn't independent of that hybrid's."], "members": [{"member": "(NH₂)", "note": "Its own record lists a doubt.", "r²SCAN+rVV10": 1.67, "CCSD(T) on a cluster": 1.88, "HSE06-D3(BJ)": 1.75, "rev-vdW-DF2": 1.57, "RPBE": 1.75, "ωB97M-V on a cluster": 1.79}, {"member": "(OH)", "note": "Its own record lists a doubt.", "r²SCAN+rVV10": 1.73, "CCSD(T) on a cluster": 1.96, "HSE06-D3(BJ)": 1.84, "rev-vdW-DF2": 1.63, "RPBE": 1.92, "ωB97M-V on a cluster": 1.85}, {"member": "F", "note": "Its own record lists a doubt.", "r²SCAN+rVV10": 1.36, "CCSD(T) on a cluster": 1.65, "HSE06-D3(BJ)": 1.49, "rev-vdW-DF2": 1.26, "RPBE": 1.6, "ωB97M-V on a cluster": 1.52}], "agreement": {"margin": 0.03, "all methods but CCSD(T) on a cluster and RPBE and ωB97M-V on a cluster": {"on_each_member's_sign": {"agree": 3, "disagree": 0}, "on_each_pair's_order": {"agree": 3, "disagree": 0}}, "all methods": {"on_each_member's_sign": {"agree": 3, "disagree": 0}, "on_each_pair's_order": {"agree": 3, "disagree": 0}}, "HSE06-D3(BJ) against r²SCAN+rVV10": {"on_each_member's_sign": {"agree": 3, "disagree": 0}, "on_each_pair's_order": {"agree": 3, "disagree": 0}, "mean_difference": 0.107, "mean_absolute_difference_as_percent_of_the_mean_size": 6.7, "mean_absolute_difference_in_changes_between_members_as_percent_of_their_mean_size": 13.5}, "rev-vdW-DF2 against r²SCAN+rVV10": {"on_each_member's_sign": {"agree": 3, "disagree": 0}, "on_each_pair's_order": {"agree": 3, "disagree": 0}, "mean_difference": -0.1, "mean_absolute_difference_as_percent_of_the_mean_size": 6.3, "mean_absolute_difference_in_changes_between_members_as_percent_of_their_mean_size": 0.0}, "CCSD(T) on a cluster against r²SCAN+rVV10": {"on_each_member's_sign": {"agree": 3, "disagree": 0}, "on_each_pair's_order": {"agree": 3, "disagree": 0}, "mean_difference": 0.243, "mean_absolute_difference_as_percent_of_the_mean_size": 15.3, "mean_absolute_difference_in_changes_between_members_as_percent_of_their_mean_size": 21.6}, "RPBE against r²SCAN+rVV10": {"on_each_member's_sign": {"agree": 3, "disagree": 0}, "on_each_pair's_order": {"agree": 3, "disagree": 0}, "mean_difference": 0.17, "mean_absolute_difference_as_percent_of_the_mean_size": 10.7, "mean_absolute_difference_in_changes_between_members_as_percent_of_their_mean_size": 43.2}, "ωB97M-V on a cluster against r²SCAN+rVV10": {"on_each_member's_sign": {"agree": 3, "disagree": 0}, "on_each_pair's_order": {"agree": 3, "disagree": 0}, "mean_difference": 0.133, "mean_absolute_difference_as_percent_of_the_mean_size": 8.4, "mean_absolute_difference_in_changes_between_members_as_percent_of_their_mean_size": 10.8}}}, {"quantity": "the largest rise on the whole way from the reactants to the products, any desorption included, in eV", "methods_and_checks": ["Plane-wave PAW DFT on slabs in VASP 6.6.1, with no zero-point terms. A learned potential proposed the structures, r²SCAN+rVV10 converged them, and any other method is a single point on those. Where 17 saddles from the same search were set against experiments, mostly for small molecules on silicon and metals, r²SCAN+rVV10's energy from the gas was off by 0.38 eV on average (70% of their mean size), and too low in 16. Against seven measured activation energies of eliminations from silanes, halodisilanes and germanes in the gas, r²SCAN+rVV10 with zero-point terms was off by 0.18 eV on average (8%), and missed our mark on the changes between like reactions (0.28 eV off, or about 100% of their mean size). On those molecules ωB97M-V (7%) and CCSD(T) (5%) met our marks. The highest step of one atom's removal didn't predict the measured activation energies of eight whole etches of Si and SiO₂, and missed our mark. Three of those, all by halogens or their atoms, had a stage for which no path to a stable product was found, and the other five were off by 0.8 eV on average (about 80%). These checks, and any counts of repeated searches, are from calculations in our DFT code, another code. The quickest 26 of 28 steps that were searched afresh in both codes had the same sort of outcome, though in one a search found only a part of the path. Their r²SCAN+rVV10 barriers and other energies differed by a mean 0.018 eV (under 2%), and by at most 0.05 eV but for two reaction energies (0.13 and 0.28 eV), whose searches probably found different products. The other 2 weren't compared. RPBE has no dispersion term, so can put a state that dispersion binds, as it does a large adsorbed molecule, far too high. The methods' agreement is therefore also counted without it. A value “on a cluster” is a hybrid's on the slab, corrected to the named method on a cluster that is cut from it, and so isn't independent of that hybrid's."], "members": [{"member": "(NH₂)", "note": "Its own record lists a doubt.", "r²SCAN+rVV10": 1.67, "CCSD(T) on a cluster": 1.88, "HSE06-D3(BJ)": 1.75, "rev-vdW-DF2": 1.57, "RPBE": 1.75, "ωB97M-V on a cluster": 1.79}, {"member": "(OH)", "note": "Its own record lists a doubt.", "r²SCAN+rVV10": 1.73, "CCSD(T) on a cluster": 1.96, "HSE06-D3(BJ)": 1.84, "rev-vdW-DF2": 1.63, "RPBE": 1.92, "ωB97M-V on a cluster": 1.85}, {"member": "F", "note": "Its own record lists a doubt.", "r²SCAN+rVV10": 1.36, "CCSD(T) on a cluster": 1.65, "HSE06-D3(BJ)": 1.49, "rev-vdW-DF2": 1.26, "RPBE": 1.6, "ωB97M-V on a cluster": 1.52}], "agreement": {"margin": 0.03, "all methods but CCSD(T) on a cluster and RPBE and ωB97M-V on a cluster": {"on_each_member's_sign": {"agree": 3, "disagree": 0}, "on_each_pair's_order": {"agree": 3, "disagree": 0}}, "all methods": {"on_each_member's_sign": {"agree": 3, "disagree": 0}, "on_each_pair's_order": {"agree": 3, "disagree": 0}}, "HSE06-D3(BJ) against r²SCAN+rVV10": {"on_each_member's_sign": {"agree": 3, "disagree": 0}, "on_each_pair's_order": {"agree": 3, "disagree": 0}, "mean_difference": 0.107, "mean_absolute_difference_as_percent_of_the_mean_size": 6.7, "mean_absolute_difference_in_changes_between_members_as_percent_of_their_mean_size": 13.5}, "rev-vdW-DF2 against r²SCAN+rVV10": {"on_each_member's_sign": {"agree": 3, "disagree": 0}, "on_each_pair's_order": {"agree": 3, "disagree": 0}, "mean_difference": -0.1, "mean_absolute_difference_as_percent_of_the_mean_size": 6.3, "mean_absolute_difference_in_changes_between_members_as_percent_of_their_mean_size": 0.0}, "CCSD(T) on a cluster against r²SCAN+rVV10": {"on_each_member's_sign": {"agree": 3, "disagree": 0}, "on_each_pair's_order": {"agree": 3, "disagree": 0}, "mean_difference": 0.243, "mean_absolute_difference_as_percent_of_the_mean_size": 15.3, "mean_absolute_difference_in_changes_between_members_as_percent_of_their_mean_size": 21.6}, "RPBE against r²SCAN+rVV10": {"on_each_member's_sign": {"agree": 3, "disagree": 0}, "on_each_pair's_order": {"agree": 3, "disagree": 0}, "mean_difference": 0.17, "mean_absolute_difference_as_percent_of_the_mean_size": 10.7, "mean_absolute_difference_in_changes_between_members_as_percent_of_their_mean_size": 43.2}, "ωB97M-V on a cluster against r²SCAN+rVV10": {"on_each_member's_sign": {"agree": 3, "disagree": 0}, "on_each_pair's_order": {"agree": 3, "disagree": 0}, "mean_difference": 0.133, "mean_absolute_difference_as_percent_of_the_mean_size": 8.4, "mean_absolute_difference_in_changes_between_members_as_percent_of_their_mean_size": 10.8}}}, {"quantity": "the saddle's energy from the gas, in eV", "methods_and_checks": ["Plane-wave PAW DFT on slabs in VASP 6.6.1, with no zero-point terms. A learned potential proposed the structures, r²SCAN+rVV10 converged them, and any other method is a single point on those. Where 17 saddles from the same search were set against experiments, mostly for small molecules on silicon and metals, r²SCAN+rVV10's energy from the gas was off by 0.38 eV on average (70% of their mean size), and too low in 16. Against seven measured activation energies of eliminations from silanes, halodisilanes and germanes in the gas, r²SCAN+rVV10 with zero-point terms was off by 0.18 eV on average (8%), and missed our mark on the changes between like reactions (0.28 eV off, or about 100% of their mean size). On those molecules ωB97M-V (7%) and CCSD(T) (5%) met our marks. The highest step of one atom's removal didn't predict the measured activation energies of eight whole etches of Si and SiO₂, and missed our mark. Three of those, all by halogens or their atoms, had a stage for which no path to a stable product was found, and the other five were off by 0.8 eV on average (about 80%). These checks, and any counts of repeated searches, are from calculations in our DFT code, another code. The quickest 26 of 28 steps that were searched afresh in both codes had the same sort of outcome, though in one a search found only a part of the path. Their r²SCAN+rVV10 barriers and other energies differed by a mean 0.018 eV (under 2%), and by at most 0.05 eV but for two reaction energies (0.13 and 0.28 eV), whose searches probably found different products. The other 2 weren't compared. RPBE has no dispersion term, so can put a state that dispersion binds, as it does a large adsorbed molecule, far too high. The methods' agreement is therefore also counted without it. A value “on a cluster” is a hybrid's on the slab, corrected to the named method on a cluster that is cut from it, and so isn't independent of that hybrid's."], "members": [{"member": "(NH₂)", "note": "Its own record lists a doubt.", "r²SCAN+rVV10": 1.12, "CCSD(T) on a cluster": 1.42, "HSE06-D3(BJ)": 1.27, "rev-vdW-DF2": 1.09, "RPBE": 1.65, "ωB97M-V on a cluster": 1.31}, {"member": "(OH)", "note": "Its own record lists a doubt.", "r²SCAN+rVV10": 1.15, "CCSD(T) on a cluster": 1.45, "HSE06-D3(BJ)": 1.29, "rev-vdW-DF2": 1.12, "RPBE": 1.67, "ωB97M-V on a cluster": 1.33}, {"member": "F", "note": "Its own record lists a doubt.", "r²SCAN+rVV10": 0.84, "CCSD(T) on a cluster": 1.17, "HSE06-D3(BJ)": 0.99, "rev-vdW-DF2": 0.79, "RPBE": 1.38, "ωB97M-V on a cluster": 1.03}], "agreement": {"margin": 0.03, "all methods but CCSD(T) on a cluster and RPBE and ωB97M-V on a cluster": {"on_each_member's_sign": {"agree": 3, "disagree": 0}, "on_each_pair's_order": {"agree": 2, "disagree": 0, "too_close_to_tell": 1}}, "all methods": {"on_each_member's_sign": {"agree": 3, "disagree": 0}, "on_each_pair's_order": {"agree": 2, "disagree": 0, "too_close_to_tell": 1}}, "HSE06-D3(BJ) against r²SCAN+rVV10": {"on_each_member's_sign": {"agree": 3, "disagree": 0}, "on_each_pair's_order": {"agree": 2, "disagree": 0, "too_close_to_tell": 1}, "mean_difference": 0.147, "mean_absolute_difference_as_percent_of_the_mean_size": 14.1, "mean_absolute_difference_in_changes_between_members_as_percent_of_their_mean_size": 3.2}, "rev-vdW-DF2 against r²SCAN+rVV10": {"on_each_member's_sign": {"agree": 3, "disagree": 0}, "on_each_pair's_order": {"agree": 2, "disagree": 0, "too_close_to_tell": 1}, "mean_difference": -0.0367, "mean_absolute_difference_as_percent_of_the_mean_size": 3.5, "mean_absolute_difference_in_changes_between_members_as_percent_of_their_mean_size": 6.5}, "CCSD(T) on a cluster against r²SCAN+rVV10": {"on_each_member's_sign": {"agree": 3, "disagree": 0}, "on_each_pair's_order": {"agree": 2, "disagree": 0, "too_close_to_tell": 1}, "mean_difference": 0.31, "mean_absolute_difference_as_percent_of_the_mean_size": 29.9, "mean_absolute_difference_in_changes_between_members_as_percent_of_their_mean_size": 9.7}, "RPBE against r²SCAN+rVV10": {"on_each_member's_sign": {"agree": 3, "disagree": 0}, "on_each_pair's_order": {"agree": 2, "disagree": 0, "too_close_to_tell": 1}, "mean_difference": 0.53, "mean_absolute_difference_as_percent_of_the_mean_size": 51.1, "mean_absolute_difference_in_changes_between_members_as_percent_of_their_mean_size": 6.5}, "ωB97M-V on a cluster against r²SCAN+rVV10": {"on_each_member's_sign": {"agree": 3, "disagree": 0}, "on_each_pair's_order": {"agree": 2, "disagree": 0, "too_close_to_tell": 1}, "mean_difference": 0.187, "mean_absolute_difference_as_percent_of_the_mean_size": 18.0, "mean_absolute_difference_in_changes_between_members_as_percent_of_their_mean_size": 3.2}}}, {"quantity": "the adsorption energy, in eV", "methods_and_checks": ["Plane-wave PAW DFT on slabs in VASP 6.6.1, with no zero-point terms. A learned potential proposed the structures, r²SCAN+rVV10 converged them, and any other method is a single point on those. Where 17 saddles from the same search were set against experiments, mostly for small molecules on silicon and metals, r²SCAN+rVV10's energy from the gas was off by 0.38 eV on average (70% of their mean size), and too low in 16. Against seven measured activation energies of eliminations from silanes, halodisilanes and germanes in the gas, r²SCAN+rVV10 with zero-point terms was off by 0.18 eV on average (8%), and missed our mark on the changes between like reactions (0.28 eV off, or about 100% of their mean size). On those molecules ωB97M-V (7%) and CCSD(T) (5%) met our marks. The highest step of one atom's removal didn't predict the measured activation energies of eight whole etches of Si and SiO₂, and missed our mark. Three of those, all by halogens or their atoms, had a stage for which no path to a stable product was found, and the other five were off by 0.8 eV on average (about 80%). These checks, and any counts of repeated searches, are from calculations in our DFT code, another code. The quickest 26 of 28 steps that were searched afresh in both codes had the same sort of outcome, though in one a search found only a part of the path. Their r²SCAN+rVV10 barriers and other energies differed by a mean 0.018 eV (under 2%), and by at most 0.05 eV but for two reaction energies (0.13 and 0.28 eV), whose searches probably found different products. The other 2 weren't compared. RPBE has no dispersion term, so can put a state that dispersion binds, as it does a large adsorbed molecule, far too high. The methods' agreement is therefore also counted without it. A value “on a cluster” is a hybrid's on the slab, corrected to the named method on a cluster that is cut from it, and so isn't independent of that hybrid's."], "members": [{"member": "(NH₂)", "note": "Its own record lists a doubt.", "r²SCAN+rVV10": -0.55, "CCSD(T) on a cluster": -0.46, "HSE06-D3(BJ)": -0.48, "rev-vdW-DF2": -0.48, "RPBE": -0.11, "ωB97M-V on a cluster": -0.48}, {"member": "(OH)", "note": "Its own record lists a doubt.", "r²SCAN+rVV10": -0.58, "CCSD(T) on a cluster": -0.51, "HSE06-D3(BJ)": -0.55, "rev-vdW-DF2": -0.51, "RPBE": -0.25, "ωB97M-V on a cluster": -0.52}, {"member": "F", "note": "Its own record lists a doubt.", "r²SCAN+rVV10": -0.52, "CCSD(T) on a cluster": -0.49, "HSE06-D3(BJ)": -0.5, "rev-vdW-DF2": -0.47, "RPBE": -0.22, "ωB97M-V on a cluster": -0.49}], "agreement": {"margin": 0.03, "all methods but CCSD(T) on a cluster and RPBE and ωB97M-V on a cluster": {"on_each_member's_sign": {"agree": 3, "disagree": 0}, "on_each_pair's_order": {"agree": 1, "disagree": 0, "too_close_to_tell": 2}}, "all methods": {"on_each_member's_sign": {"agree": 3, "disagree": 0}, "on_each_pair's_order": {"agree": 0, "disagree": 0, "too_close_to_tell": 3}}, "HSE06-D3(BJ) against r²SCAN+rVV10": {"on_each_member's_sign": {"agree": 3, "disagree": 0}, "on_each_pair's_order": {"agree": 1, "disagree": 0, "too_close_to_tell": 2}, "mean_difference": 0.04, "mean_absolute_difference_as_percent_of_the_mean_size": 7.3, "mean_absolute_difference_in_changes_between_members_as_percent_of_their_mean_size": 83.3}, "rev-vdW-DF2 against r²SCAN+rVV10": {"on_each_member's_sign": {"agree": 3, "disagree": 0}, "on_each_pair's_order": {"agree": 1, "disagree": 0, "too_close_to_tell": 2}, "mean_difference": 0.0633, "mean_absolute_difference_as_percent_of_the_mean_size": 11.5, "mean_absolute_difference_in_changes_between_members_as_percent_of_their_mean_size": 33.3}, "CCSD(T) on a cluster against r²SCAN+rVV10": {"on_each_member's_sign": {"agree": 3, "disagree": 0}, "on_each_pair's_order": {"agree": 0, "disagree": 0, "too_close_to_tell": 3}, "mean_difference": 0.0633, "mean_absolute_difference_as_percent_of_the_mean_size": 11.5, "mean_absolute_difference_in_changes_between_members_as_percent_of_their_mean_size": 100.0}, "RPBE against r²SCAN+rVV10": {"on_each_member's_sign": {"agree": 3, "disagree": 0}, "on_each_pair's_order": {"agree": 0, "disagree": 0, "too_close_to_tell": 3}, "mean_difference": 0.357, "mean_absolute_difference_as_percent_of_the_mean_size": 64.8, "mean_absolute_difference_in_changes_between_members_as_percent_of_their_mean_size": 233.3}, "ωB97M-V on a cluster against r²SCAN+rVV10": {"on_each_member's_sign": {"agree": 3, "disagree": 0}, "on_each_pair's_order": {"agree": 0, "disagree": 0, "too_close_to_tell": 3}, "mean_difference": 0.0533, "mean_absolute_difference_as_percent_of_the_mean_size": 9.7, "mean_absolute_difference_in_changes_between_members_as_percent_of_their_mean_size": 66.7}}}, {"quantity": "the reaction energy, in eV", "methods_and_checks": ["Plane-wave PAW DFT on slabs in VASP 6.6.1, with no zero-point terms. A learned potential proposed the structures, r²SCAN+rVV10 converged them, and any other method is a single point on those. Where 17 saddles from the same search were set against experiments, mostly for small molecules on silicon and metals, r²SCAN+rVV10's energy from the gas was off by 0.38 eV on average (70% of their mean size), and too low in 16. Against seven measured activation energies of eliminations from silanes, halodisilanes and germanes in the gas, r²SCAN+rVV10 with zero-point terms was off by 0.18 eV on average (8%), and missed our mark on the changes between like reactions (0.28 eV off, or about 100% of their mean size). On those molecules ωB97M-V (7%) and CCSD(T) (5%) met our marks. The highest step of one atom's removal didn't predict the measured activation energies of eight whole etches of Si and SiO₂, and missed our mark. Three of those, all by halogens or their atoms, had a stage for which no path to a stable product was found, and the other five were off by 0.8 eV on average (about 80%). These checks, and any counts of repeated searches, are from calculations in our DFT code, another code. The quickest 26 of 28 steps that were searched afresh in both codes had the same sort of outcome, though in one a search found only a part of the path. Their r²SCAN+rVV10 barriers and other energies differed by a mean 0.018 eV (under 2%), and by at most 0.05 eV but for two reaction energies (0.13 and 0.28 eV), whose searches probably found different products. The other 2 weren't compared. RPBE has no dispersion term, so can put a state that dispersion binds, as it does a large adsorbed molecule, far too high. The methods' agreement is therefore also counted without it. A value “on a cluster” is a hybrid's on the slab, corrected to the named method on a cluster that is cut from it, and so isn't independent of that hybrid's."], "members": [{"member": "(NH₂)", "note": "Its own record lists a doubt. It's to the lowest product found. The path's own is -0.16 eV in r²SCAN+rVV10. ", "r²SCAN+rVV10": -0.21, "HSE06-D3(BJ)": -0.09, "rev-vdW-DF2": -0.12, "RPBE": 0.35}, {"member": "(OH)", "note": "Its own record lists a doubt.", "r²SCAN+rVV10": -0.13, "CCSD(T) on a cluster": 0.05, "HSE06-D3(BJ)": -0.01, "rev-vdW-DF2": -0.05, "RPBE": 0.41, "ωB97M-V on a cluster": -0.02}, {"member": "F", "note": "Its own record lists a doubt.", "r²SCAN+rVV10": -0.25, "CCSD(T) on a cluster": -0.06, "HSE06-D3(BJ)": -0.12, "rev-vdW-DF2": -0.21, "RPBE": 0.26, "ωB97M-V on a cluster": -0.13}], "agreement": {"margin": 0.03, "all methods but RPBE and CCSD(T) on a cluster and ωB97M-V on a cluster": {"on_each_member's_sign": {"agree": 2, "disagree": 0, "too_close_to_tell": 1}, "on_each_pair's_order": {"agree": 2, "disagree": 0, "too_close_to_tell": 1}}, "all methods": {"on_each_member's_sign": {"agree": 0, "disagree": 3}, "on_each_pair's_order": {"agree": 2, "disagree": 0, "too_close_to_tell": 1}}, "HSE06-D3(BJ) against r²SCAN+rVV10": {"on_each_member's_sign": {"agree": 2, "disagree": 0, "too_close_to_tell": 1}, "on_each_pair's_order": {"agree": 2, "disagree": 0, "too_close_to_tell": 1}, "mean_difference": 0.123, "mean_absolute_difference_as_percent_of_the_mean_size": 62.7, "mean_absolute_difference_in_changes_between_members_as_percent_of_their_mean_size": 8.3}, "rev-vdW-DF2 against r²SCAN+rVV10": {"on_each_member's_sign": {"agree": 3, "disagree": 0}, "on_each_pair's_order": {"agree": 3, "disagree": 0}, "mean_difference": 0.07, "mean_absolute_difference_as_percent_of_the_mean_size": 35.6, "mean_absolute_difference_in_changes_between_members_as_percent_of_their_mean_size": 41.7}, "RPBE against r²SCAN+rVV10": {"on_each_member's_sign": {"agree": 0, "disagree": 3}, "on_each_pair's_order": {"agree": 3, "disagree": 0}, "mean_difference": 0.537, "mean_absolute_difference_as_percent_of_the_mean_size": 272.9, "mean_absolute_difference_in_changes_between_members_as_percent_of_their_mean_size": 41.7}, "CCSD(T) on a cluster against r²SCAN+rVV10": {"on_each_member's_sign": {"agree": 1, "disagree": 1}, "on_each_pair's_order": {"agree": 1, "disagree": 0}, "mean_difference": 0.185, "mean_absolute_difference_as_percent_of_the_mean_size": 97.4, "mean_absolute_difference_in_changes_between_members_as_percent_of_their_mean_size": 8.3}, "ωB97M-V on a cluster against r²SCAN+rVV10": {"on_each_member's_sign": {"agree": 1, "disagree": 0, "too_close_to_tell": 1}, "on_each_pair's_order": {"agree": 1, "disagree": 0}, "mean_difference": 0.115, "mean_absolute_difference_as_percent_of_the_mean_size": 60.5, "mean_absolute_difference_in_changes_between_members_as_percent_of_their_mean_size": 8.3}}}]}